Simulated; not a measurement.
{"material": "amorphous SiO₂/largely crystalline HfO₂ with an oxide layer of La, at 10.9×10¹⁴ cations/cm²", "family": "thinner and thicker dipole layers between amorphous silica and largely crystalline hafnia", "design": {"dopant": "La", "codopant": null, "share": 50, "cations": 12}, "added_cations_1e14_per_cm2": {"La": 10.88}, "method": "Learned potentials made this structure. NEP89 quenched the two films, and PET-MAD relaxed them, and then, with every mass set to 25 u, melted the middle of the stack at 5000 K, held it at 3200 K for 4.5 ps, cooled it to 1400 K in 9 ps and then to 100 K, and relaxed it. r²SCAN at 500 eV (PAW, Γ point, dipole correction) then relaxed it for up to 12 steps, towards 0.12 eV/Å. Atoms tagged 0 stayed where the potentials put them, and those tagged 2 moved as one body. The undoped stacks' and crystalline oxides' values were calculated beforehand in the DFT code, with the same PAW files. A threshold shift is the vacuum step of a blank, which is the same stack with a layer of HfO₂, less this stack's. The blank's layer has as many cations as this one. What HSE06 adds to the blank is taken from a blank with eight. No cell was tested for whether bonds still join the silica to the hafnia.", "check_against_measurements": "At this dose the method failed its check. With La, Al and Y, mean shifts from the blank were 0.37 V off, where predicting no shift gives 0.29, though the three came out in the measured order. From the stack with no layer, which wasn't the check's zero, they were 0.20 V off. The measured values were interpolated or scaled from other doses, and the other elements and quantities are unchecked at this one. Measured with La alone, in other stacks: −55 mV for each 10¹⁴/cm² (Suarez-Segovia et al., IEEE Electron Device Letters), and −0.35 V from a cap of unknown dose (Sato et al., VLSI Symposium 2008).", "limits": "There is no silicon channel, gate metal or fixed charge, and the layer was put at the interface by hand. The potentials have no explicit long-range electrostatics. PET-MAD's energies favour large dipoles more than r²SCAN's do, so it probably exaggerates differences between layers. The slab's free faces can set its gap. The melt's height is fixed by an assumed volume for each oxide, which the added thickness mostly repeats.", "note": "This is one small glass. Its step scatters from glass to glass by 0.6 to 1.2 V, depending on the layer, so only the mean of many is a prediction. A state's shares are as the DFT code divides it among the atoms, and another division would give other shares.", "zero_of_the_shifts": "The blank only adds HfO₂ to HfO₂, which should shift nothing, yet its vacuum step lies 0.41 ± 0.05 V from that of the stack with no layer, for an unknown cause. So the zero of these shifts is unsure by about that much, and those from the blank were mostly more negative than the measured ones.", "threshold_shift_of_all_cells_V": {"mean": -0.911, "standard_error": 0.063, "cells": 128, "mean_from_the_stack_with_no_layer": -0.501}, "r2SCAN": {"vacuum_step_hafnia_less_silica_eV": -0.343, "slab_gap_eV": 3.91, "highest_filled_state_shares": {"Si": 0.0, "O": 0.92, "Hf": 0.01, "La": 0.07}, "lowest_empty_state_shares": {"Si": 0.2, "O": 0.55, "Hf": 0.0, "La": 0.24}, "threshold_shift_V": -1.569, "largest_force_left_eV_per_angstrom": 0.092, "dopants": {"La": {"effective_coordination_number": 5.24, "oxygen_bond_angstrom": 2.414, "share_of_its_oxygens_on_Si": 0.43, "share_of_its_oxygens_on_Hf": 0.52}}, "Si_O_Si_bridges": 40, "oxygens_on_one_Si": 16, "O_O_bonds": 0}, "structure_from_the_learned_potentials": {"cell_angstrom": [10.5, 10.5, 31.0], "elements": "Si O Si O O O O O O Si O O O O Si Si O Si O Si O O O O Si O Si Si O O Si O O Si Si Si O O O Si O Si O O O Si Si Si Si O O O O O O O O O O O Si Si O O Si O O Si O O O O O O O Hf Hf O O Hf O O O Hf O O Hf O Hf O O Hf O Hf O O Hf Hf O O Hf O O Hf O O O O Hf Hf Hf O O O O O Hf O Hf O O O O O O O O Hf Hf O O O Hf Hf Hf O O O O O O Hf Hf O La O La La O O O O O O La O O O La O O La La O La O O La La O La La O O", "tags": "000101000011010100011110011110011111011001010010000110010001110111100011112121111121212121212111112212112121222211122122222112111221221212221222111111111111111111111111111111", "positions_angstrom": [[9.522, 5.212, 6.42], [1.116, 10.161, 7.631], [8.882, 2.516, 6.414], [6.52, 4.885, 15.174], [2.77, 6.05, 5.588], [8.113, 3.009, 12.373], [8.828, 3.955, 5.637], [6.67, 3.954, 8.986], [2.35, 8.626, 5.706], [1.227, 9.735, 6.041], [1.655, 5.702, 14.102], [1.083, 2.089, 12.056], [7.623, 1.512, 6.146], [4.354, 8.133, 10.2], [9.323, 7.994, 6.36], [3.385, 4.364, 9.13], [2.025, 3.406, 5.325], [4.542, 7.228, 8.871], [2.175, 1.933, 7.376], [4.756, 7.747, 11.757], [8.493, 1.101, 10.548], [0.096, 1.226, 9.057], [0.286, 7.483, 15.54], [5.944, 7.46, 8.052], [6.15, 8.318, 6.672], [4.189, 6.292, 12.182], [1.44, 7.273, 14.45], [9.878, 7.855, 9.507], [4.02, 4.546, 14.879], [8.635, 5.38, 7.788], [1.447, 2.0, 5.919], [8.55, 7.226, 10.275], [6.162, 2.259, 10.918], [7.844, 7.125, 11.747], [8.761, 4.376, 11.769], [2.315, 2.478, 11.11], [1.71, 0.561, 5.198], [4.302, 3.089, 9.373], [6.375, 7.8, 11.737], [3.375, 7.465, 6.156], [9.518, 6.581, 5.578], [7.483, 1.646, 11.691], [7.717, 8.217, 6.252], [4.231, 5.713, 9.468], [3.365, 7.484, 7.782], [2.111, 4.739, 6.302], [5.111, 5.024, 16.042], [8.258, 4.146, 8.763], [6.875, 0.624, 7.313], [3.033, 4.495, 7.597], [9.944, 7.774, 7.866], [2.824, 8.018, 14.947], [2.486, 1.227, 9.926], [5.924, 9.937, 6.765], [8.842, 2.826, 8.011], [9.786, 9.447, 9.942], [4.935, 7.755, 5.701], [0.576, 4.932, 6.8], [10.242, 9.147, 5.672], [0.693, 7.19, 10.082], [9.244, 0.357, 9.315], [5.815, 2.658, 9.4], [5.98, 1.523, 8.305], [8.043, 7.903, 15.936], [3.516, 9.361, 14.184], [9.015, 4.244, 10.175], [7.515, 5.478, 11.987], [1.67, 0.915, 8.528], [10.326, 1.927, 6.042], [8.086, 10.448, 8.158], [2.136, 3.942, 10.132], [4.824, 1.378, 18.3], [8.504, 3.505, 21.78], [1.346, 9.778, 17.879], [1.488, 4.61, 25.797], [1.466, 10.426, 19.707], [8.493, 6.055, 24.267], [5.022, 3.617, 21.998], [8.417, 1.023, 22.144], [10.23, 7.475, 21.66], [4.958, 3.877, 17.234], [3.335, 9.564, 19.755], [6.736, 2.219, 23.791], [10.324, 2.401, 21.617], [1.481, 2.166, 25.735], [6.982, 1.051, 19.927], [3.236, 3.462, 25.374], [8.492, 6.19, 22.131], [6.738, 3.469, 25.378], [1.452, 6.454, 22.123], [4.991, 9.86, 25.794], [3.18, 2.434, 21.573], [10.234, 7.462, 23.776], [8.512, 4.888, 20.227], [7.395, 0.446, 16.252], [9.976, 6.366, 20.027], [8.528, 10.324, 20.371], [5.129, 10.479, 19.739], [6.741, 10.189, 23.981], [8.494, 9.867, 25.792], [6.73, 2.417, 21.621], [3.241, 4.933, 23.982], [2.506, 2.168, 16.304], [6.871, 7.52, 21.732], [10.237, 10.188, 23.97], [10.181, 0.897, 20.154], [3.236, 2.212, 23.786], [5.137, 6.368, 22.14], [4.991, 0.803, 24.272], [10.241, 8.716, 25.36], [1.488, 0.8, 24.259], [10.229, 2.216, 23.78], [10.254, 4.099, 15.679], [1.618, 4.049, 17.976], [8.579, 9.267, 18.703], [8.489, 2.174, 25.743], [4.991, 6.051, 24.27], [6.675, 3.751, 19.998], [3.242, 8.714, 25.364], [6.751, 7.467, 23.785], [3.244, 7.46, 23.781], [3.243, 10.185, 23.973], [4.985, 4.612, 25.802], [5.521, 9.123, 18.265], [3.681, 6.46, 19.889], [1.49, 7.419, 25.729], [4.879, 1.064, 21.691], [3.314, 2.749, 17.975], [10.137, 3.632, 17.614], [8.5, 7.423, 25.742], [6.74, 4.94, 23.988], [1.564, 1.044, 22.098], [8.488, 0.807, 24.265], [1.49, 6.046, 24.263], [5.098, 5.05, 20.527], [4.984, 2.169, 25.748], [8.553, 8.74, 21.595], [4.996, 7.42, 25.74], [8.49, 4.617, 25.799], [10.239, 4.934, 23.978], [6.822, 6.323, 20.065], [6.746, 8.717, 25.37], [10.236, 3.463, 25.37], [1.492, 9.86, 25.785], [3.583, 8.514, 17.279], [4.633, 9.657, 15.31], [9.724, 10.068, 16.651], [7.065, 9.606, 14.476], [8.599, 7.675, 13.029], [8.547, 4.808, 18.084], [5.784, 9.001, 21.048], [3.631, 3.795, 19.919], [1.151, 7.928, 12.971], [4.271, 8.883, 12.792], [1.566, 5.955, 11.705], [10.018, 4.927, 12.552], [7.044, 0.616, 12.771], [1.497, 3.583, 21.752], [1.62, 5.176, 20.004], [3.469, 3.036, 12.144], [0.96, 8.861, 20.913], [3.31, 8.037, 21.534], [5.264, 4.338, 12.979], [9.594, 10.32, 14.383], [0.386, 10.214, 12.69], [2.379, 10.427, 13.853], [9.372, 1.861, 17.522], [7.12, 7.498, 17.906], [1.782, 3.324, 14.578], [4.996, 6.505, 16.742], [6.936, 2.196, 17.512], [9.034, 6.038, 14.87], [2.52, 1.649, 19.674], [10.123, 3.628, 19.864]]}, "structure_after_r2SCAN": {"cell_angstrom": [10.5, 10.5, 31.0], "elements": "Si O Si O O O O O O Si O O O O Si Si O Si O Si O O O O Si O Si Si O O Si O O Si Si Si O O O Si O Si O O O Si Si Si Si O O O O O O O O O O O Si Si O O Si O O Si O O O O O O O Hf Hf O O Hf O O O Hf O O Hf O Hf O O Hf O Hf O O Hf Hf O O Hf O O Hf O O O O Hf Hf Hf O O O O O Hf O Hf O O O O O O O O Hf Hf O O O Hf Hf Hf O O O O O O Hf Hf O La O La La O O O O O O La O O O La O O La La O La O O La La O La La O O", "tags": "000101000011010100011110011110011111011001010010000110010001110111100011112121111121212121212111112212112121222211122122222112111221221212221222111111111111111111111111111111", "positions_angstrom": [[9.522, 5.212, 6.42], [1.116, 10.161, 7.631], [8.882, 2.516, 6.414], [6.818, 4.767, 14.936], [2.77, 6.05, 5.588], [8.139, 3.022, 12.334], [8.828, 3.955, 5.637], [6.67, 3.954, 8.986], [2.35, 8.626, 5.706], [1.227, 9.735, 6.041], [1.847, 5.661, 13.979], [1.149, 2.077, 12.03], [7.623, 1.512, 6.146], [4.405, 8.159, 10.169], [9.323, 7.994, 6.36], [3.396, 4.348, 9.12], [2.025, 3.406, 5.325], [4.542, 7.228, 8.871], [2.175, 1.933, 7.376], [4.86, 7.788, 11.714], [8.494, 1.118, 10.517], [0.102, 1.236, 9.051], [0.6, 7.429, 15.488], [5.944, 7.46, 8.052], [6.15, 8.318, 6.672], [4.318, 6.336, 12.152], [1.709, 7.238, 14.35], [9.922, 7.87, 9.497], [4.297, 4.412, 14.806], [8.635, 5.38, 7.788], [1.447, 2.0, 5.919], [8.59, 7.212, 10.192], [6.174, 2.239, 10.923], [7.925, 7.107, 11.678], [8.819, 4.363, 11.712], [2.362, 2.469, 11.074], [1.71, 0.561, 5.198], [4.317, 3.081, 9.353], [6.481, 7.832, 11.686], [3.375, 7.465, 6.156], [9.518, 6.581, 5.578], [7.513, 1.635, 11.693], [7.717, 8.217, 6.252], [4.214, 5.713, 9.466], [3.365, 7.484, 7.782], [2.111, 4.739, 6.302], [5.474, 4.846, 15.898], [8.258, 4.146, 8.763], [6.875, 0.624, 7.313], [3.033, 4.495, 7.597], [9.944, 7.774, 7.866], [3.092, 7.999, 14.795], [2.515, 1.196, 9.905], [5.924, 9.937, 6.765], [8.842, 2.826, 8.011], [9.809, 9.461, 9.93], [4.935, 7.755, 5.701], [0.576, 4.932, 6.8], [10.242, 9.147, 5.672], [0.754, 7.243, 10.067], [9.248, 0.362, 9.308], [5.828, 2.649, 9.409], [5.98, 1.523, 8.305], [8.383, 7.684, 15.786], [3.708, 9.418, 14.094], [9.081, 4.204, 10.131], [7.575, 5.468, 11.863], [1.67, 0.915, 8.528], [10.326, 1.927, 6.042], [8.086, 10.448, 8.158], [2.133, 3.905, 10.086], [5.35, 1.146, 18.13], [9.061, 3.161, 21.547], [1.832, 9.471, 17.702], [2.056, 4.253, 25.551], [1.987, 10.126, 19.521], [9.061, 5.698, 24.021], [5.572, 3.29, 21.784], [8.956, 0.68, 21.92], [10.804, 7.13, 21.414], [5.428, 3.669, 17.058], [3.875, 9.324, 19.576], [7.304, 1.862, 23.545], [10.873, 2.059, 21.374], [2.05, 1.81, 25.488], [7.534, 0.748, 19.703], [3.805, 3.106, 25.127], [9.056, 5.836, 21.883], [7.306, 3.112, 25.131], [2.02, 6.108, 21.877], [5.559, 9.504, 25.547], [3.724, 2.1, 21.338], [10.803, 7.105, 23.53], [9.06, 4.555, 20.011], [7.808, 0.18, 16.189], [10.539, 6.023, 19.781], [9.035, 9.975, 20.181], [5.686, 10.196, 19.495], [7.309, 9.832, 23.734], [9.062, 9.51, 25.545], [7.275, 2.083, 21.395], [3.809, 4.576, 23.735], [3.039, 1.86, 16.086], [7.45, 7.182, 21.496], [10.806, 9.832, 23.724], [10.682, 0.544, 19.939], [3.804, 1.855, 23.539], [5.706, 6.043, 21.903], [5.559, 0.447, 24.025], [10.809, 8.359, 25.113], [2.057, 0.444, 24.012], [10.798, 1.859, 23.534], [10.66, 3.876, 15.5], [2.139, 3.788, 17.689], [9.051, 8.916, 18.522], [9.057, 1.817, 25.497], [5.559, 5.695, 24.024], [7.216, 3.414, 19.783], [3.811, 8.358, 25.117], [7.319, 7.11, 23.539], [3.813, 7.104, 23.535], [3.811, 9.828, 23.727], [5.553, 4.256, 25.555], [5.972, 8.906, 17.978], [4.235, 6.133, 19.662], [2.059, 7.062, 25.483], [5.435, 0.73, 21.467], [3.815, 2.456, 17.753], [10.643, 3.333, 17.418], [9.069, 7.066, 25.496], [7.308, 4.583, 23.742], [2.124, 0.685, 21.837], [9.057, 0.451, 24.019], [2.058, 5.69, 24.017], [5.641, 4.714, 20.306], [5.552, 1.813, 25.501], [9.135, 8.389, 21.4], [5.564, 7.063, 25.494], [9.058, 4.261, 25.552], [10.808, 4.577, 23.731], [7.38, 5.969, 19.844], [7.314, 8.36, 25.123], [10.805, 3.106, 25.123], [2.06, 9.504, 25.538], [3.972, 8.335, 17.092], [4.882, 9.648, 15.173], [10.137, 9.724, 16.479], [7.342, 9.455, 14.397], [8.748, 7.602, 12.931], [9.006, 4.43, 17.878], [6.447, 8.67, 20.708], [4.164, 3.466, 19.718], [1.355, 7.901, 12.894], [4.387, 8.988, 12.659], [1.685, 5.94, 11.642], [10.088, 4.917, 12.469], [7.123, 0.609, 12.787], [2.044, 3.236, 21.55], [2.167, 4.822, 19.781], [3.528, 3.047, 12.068], [1.524, 8.508, 20.678], [3.867, 7.698, 21.287], [5.442, 4.344, 12.857], [9.797, 10.142, 14.206], [0.576, 10.147, 12.533], [2.529, 10.458, 13.808], [9.914, 1.565, 17.287], [7.487, 7.239, 17.754], [2.171, 3.105, 14.483], [5.342, 6.314, 16.594], [7.454, 1.999, 17.363], [9.404, 5.862, 14.767], [2.974, 1.384, 19.423], [10.682, 3.293, 19.633]]}, "run_times": ["melt and quench of 2 cells with the learned potential PET-MAD, 64 runs (174 atoms): 2,395 to 6,739 s each on 4 vCPUs (AMD EPYC, Intel Xeon).", "r²SCAN relaxation, 128 runs (174 atoms): 139 to 1,175 s each on 16 vCPUs (AMD EPYC, Intel Xeon).", "HSE06 single point, 4 runs (174 atoms): 492 to 1,382 s each on 16 vCPUs (AMD EPYC, Intel Xeon)."]}